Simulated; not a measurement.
{"formula": "ZnGa4As4S", "space_group": "R3m", "property": "band gap under pressure", "method": {"name": "r²SCAN, from cells of slightly less and more volume with the shape and atoms relaxed, at 0 K", "program": "dft", "known_error": "In our tests of r²SCAN on nine mostly stiff crystals without moments, the gap's dE/d ln V was on average 1.0 eV from the measured one and its dE/dP 7 meV per GPa, though a soft crystal's error per GPa can be many times that."}, "structure": {"cell": {"a": 3.977, "c": 48.6}, "sites": [["Zn", "3a", 0, 0, 0], ["Ga", "3a", 0, 0, 0.1994], ["Ga", "3a", 0, 0, 0.3978], ["Ga", "3a", 0, 0, 0.6003], ["Ga", "3a", 0, 0, 0.7985], ["As", "3a", 0, 0, 0.1486], ["As", "3a", 0, 0, 0.5496], ["As", "3a", 0, 0, 0.7477], ["As", "3a", 0, 0, 0.9505], ["S", "3a", 0, 0, 0.3501]], "relaxed_in": "r²SCAN", "starting_structure": "a calculated one, made by putting other elements into a structure from the Materials Project or the Crystallography Open Database and relaxing it with the learned potential PET-OMat"}, "values": {"gap_slope_with_pressure_meV_per_GPa": 88.1, "gap_slope_with_log_volume_eV": -6.39, "least_direct_gap_slope_with_log_volume_eV": -6.39, "hydrostatic_bulk_modulus_GPa": 72.6}, "ground_state": {"method": "r²SCAN", "program": "dft", "energy_above_hull_meV_per_atom": 22, "band_gap_eV": 1.04, "magnetic_order": "none"}, "notes_on_the_results": {"notes": ["With 2% less and more volume (steps of 0.02 in ln V), and the shape and atoms relaxed, the pressure changes by +1.52 and −1.39 GPa, which is a bulk modulus of 72.6 GPa. Each 1% of volume changes a by 0.34% and c by 0.33%.", "The r²SCAN gap changes by +128 meV when squeezed and by −128 meV when stretched, so dE/d ln V is −6.39 eV and dE/dP is 88.1 meV per GPa.", "The gap stays direct, so the least direct gap has nearly the same slope.", "The remaining notes are on the crystal's structure and ground state.", "At its size, the gap in r²SCAN is typically 20 to 40% too narrow, by our tests, and can be under half the real one."]}, "run_times": {"this_property": ["r²SCAN relaxation in a fixed cell, 5 runs (10 atoms, 200 k-points): from 8 s (1 step) to 15 s (4 steps) on 16 vCPUs (AMD EPYC), summing to 61 s.", "r²SCAN single point with band energies, 3 runs (10 atoms): from 14 s (49 k-points, bands at 34 k-points) to 16 s (121 k-points, bands at 25 k-points) on 4 vCPUs (AMD EPYC), summing to 44 s.", "Together these used 19 vCPU-minutes."]}}